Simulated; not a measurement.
{"material": "amorphous Ta₂Zr₂O₉ on Ge", "family": "amorphous insulators on silicon, germanium and other cubic channels", "design": {"channel": "Ge", "host": "Ta", "guest": "Zr", "share": 0.5, "nitrogen": 0}, "what": "one periodic stack of amorphous Ta₂Zr₂O₉ and Ge(001), with two interfaces", "formula": "Ta18Zr18Ge88O97", "method": "A stack is periodic, with two abrupt interfaces on Ge(001), and has no native oxide, interlayer, hydrogen or fixed charge. The insulator has just enough extra anions to take the electrons of the faces' cut bonds. The insulator was melted and quenched between the faces by the learned potential PET-MAD, with every mass set to 25 u, under restraints that keep the channel whole, its back bonds free of anions, the anions apart and the film unpolarised. Then r²SCAN relaxed it for up to about eight steps at one k-point, with the channel's inner planes held, and lined up the two sides by the potentials at their atoms. The insulator's edges are medians over 6 cells of the glass alone, which PET-MAD quenched and r²SCAN relaxed. They are from PBE0 with 1/ε∞ of exact exchange, in one snapshot of PET-MAD's zero-point and 300 K vibrations. The channel's edges are HSE06's at r²SCAN's lattice, with the valence edge raised as spin–orbit coupling raises r²SCAN's. The code is our DFT code, but for the channel's lattice and spin–orbit shift and the glass's ε∞, which are VASP's.", "check_against_measurements": {"summary": "This method failed its check, against internal photoemission from one group on 12 channels and photoemission from seven groups on silicon. Between channels, a change in the insulator's conduction edge over the channel's valence edge was 0.68 eV off (root mean square), where 0.5 was allowed and predicting no change gives 0.70. A change of insulator was 0.69 eV off for electrons, against 0.64, and 0.87 for holes, against 0.92. Without silica, both were about twice as far off as predicting no change. Against internal photoemission, the conduction edges of insulators other than silica lay 0.5 eV too low on silicon, on average, and 0.5 eV too high on germanium. Barriers for holes were 0.7 eV too high on average, and Al₂O₃'s and HfO₂'s on silicon 0.9 to 2.3 eV too high. Nine of the alloy channels weren't compared, SiGe among them. The channel's gap, which the barrier for electrons subtracts, is unchecked, as are the density, the permittivity and the bonds.", "properties": {}}, "caveats": ["The potential feels no long-range field, and it sets where the ions near the interface end up, and so the interface's dipole. Melting eight pairs again in r²SCAN moved their mean barriers by up to 0.7 eV, and the standard errors leave that out.", "A stack has a gap if r²SCAN gives it over 0.3 eV at its one k-point. The others are averaged in, and the mean is unsound if they are the majority.", "By our own rule, a cell is partly crystallised if its cations' strongest Bragg peak is over half a perfect crystal's. Glassy ones have 0.15 to 0.4 of it, and some lie between.", "The hybrid's gaps of these glasses can miss those of real films by about 2 eV either way. Silica's is 9.9 eV against a measured 8.9 (Afanas'ev and Stesmans, 2000)."], "this_stack": {"electron_barrier_ev": 1.836, "hole_barrier_ev": 3.099, "r2scan_gap_at_one_k_point_ev": 1.018}, "mean_of_all_stacks": {"electron_barrier_ev": 1.91, "hole_barrier_ev": 3.024, "percent_with_a_gap": 100.0}, "partly_crystallised": false, "strongest_bragg_peak_of_the_cations": 0.309, "mean_atom_of_the_channel_faces": {"bonds_to_insulator_anions": 2.0, "bonds_to_insulator_cations": 0.0, "bonds_along_the_face": 0.0, "share_with_under_four_bonds": 0.0}, "largest_force_left_ev_angstrom": 0.254, "quench_ps": 13.8, "structure_from_learned_potential": {"lattice_angstrom": [[11.361, 0.0, 0.0], [0.0, 11.361, 0.0], [0.0, 0.0, 31.505]], "sites_fractional": [["Ge", 0.9819, 0.9915, 0.4482], ["Ge", 0.2682, 0.2886, 0.4533], ["Ge", 0.9667, 0.4835, 0.4485], ["Ge", 0.2738, 0.7872, 0.4426], ["Ge", 0.4803, 0.0003, 0.454], ["Ge", 0.7609, 0.2702, 0.4547], ["Ge", 0.4872, 0.4971, 0.4475], ["Ge", 0.7765, 0.7824, 0.4486], ["Ge", 0.1204, 0.3811, 0.4069], ["Ge", 0.3733, 0.1399, 0.4082], ["Ge", 0.1216, 0.8858, 0.4025], ["Ge", 0.3796, 0.6357, 0.403], ["Ge", 0.6279, 0.378, 0.4066], ["Ge", 0.8699, 0.1343, 0.4069], ["Ge", 0.6253, 0.8894, 0.4082], ["Ge", 0.8693, 0.6292, 0.4042], ["Ge", 0.002, 0.2506, 0.3618], ["Ge", 0.2534, 0.0091, 0.3612], ["Ge", 0.0018, 0.7501, 0.3605], ["Ge", 0.2494, 0.5039, 0.3616], ["Ge", 0.5031, 0.2532, 0.3617], ["Ge", 0.7508, 0.0068, 0.3615], ["Ge", 0.5084, 0.7581, 0.3608], ["Ge", 0.7474, 0.5024, 0.3604], ["Ge", 0.125, 0.125, 0.3155], ["Ge", 0.375, 0.375, 0.3155], ["Ge", 0.125, 0.625, 0.3155], ["Ge", 0.375, 0.875, 0.3155], ["Ge", 0.625, 0.125, 0.3155], ["Ge", 0.875, 0.375, 0.3155], ["Ge", 0.625, 0.625, 0.3155], ["Ge", 0.875, 0.875, 0.3155], ["Ge", 0.0, 0.0, 0.2705], ["Ge", 0.25, 0.25, 0.2705], ["Ge", 0.0, 0.5, 0.2705], ["Ge", 0.25, 0.75, 0.2705], ["Ge", 0.5, 0.0, 0.2705], ["Ge", 0.75, 0.25, 0.2705], ["Ge", 0.5, 0.5, 0.2705], ["Ge", 0.75, 0.75, 0.2705], ["Ge", 0.125, 0.375, 0.2254], ["Ge", 0.375, 0.125, 0.2254], ["Ge", 0.125, 0.875, 0.2254], ["Ge", 0.375, 0.625, 0.2254], ["Ge", 0.625, 0.375, 0.2254], ["Ge", 0.875, 0.125, 0.2254], ["Ge", 0.625, 0.875, 0.2254], ["Ge", 0.875, 0.625, 0.2254], ["Ge", 0.0, 0.25, 0.1803], ["Ge", 0.25, 0.0, 0.1803], ["Ge", 0.0, 0.75, 0.1803], ["Ge", 0.25, 0.5, 0.1803], ["Ge", 0.5, 0.25, 0.1803], ["Ge", 0.75, 0.0, 0.1803], ["Ge", 0.5, 0.75, 0.1803], ["Ge", 0.75, 0.5, 0.1803], ["Ge", 0.125, 0.125, 0.1352], ["Ge", 0.375, 0.375, 0.1352], ["Ge", 0.125, 0.625, 0.1352], ["Ge", 0.375, 0.875, 0.1352], ["Ge", 0.625, 0.125, 0.1352], ["Ge", 0.875, 0.375, 0.1352], ["Ge", 0.625, 0.625, 0.1352], ["Ge", 0.875, 0.875, 0.1352], ["Ge", 0.0014, 0.9955, 0.0885], ["Ge", 0.2612, 0.244, 0.0888], ["Ge", 0.0068, 0.4906, 0.0897], ["Ge", 0.2524, 0.7516, 0.088], ["Ge", 0.5003, 0.9968, 0.0891], ["Ge", 0.7536, 0.251, 0.0881], ["Ge", 0.5053, 0.494, 0.0876], ["Ge", 0.7598, 0.7437, 0.0897], ["Ge", 0.1431, 0.3731, 0.0451], ["Ge", 0.382, 0.1195, 0.0398], ["Ge", 0.1225, 0.87, 0.0405], ["Ge", 0.3838, 0.6266, 0.0446], ["Ge", 0.6312, 0.3685, 0.0386], ["Ge", 0.8848, 0.1293, 0.0444], ["Ge", 0.6365, 0.8752, 0.0482], ["Ge", 0.8822, 0.6107, 0.0439], ["Ge", 0.0282, 0.2412, 0.0006], ["Ge", 0.2239, 0.0232, 0.9964], ["Ge", 0.0331, 0.7008, 0.9987], ["Ge", 0.2562, 0.5101, 0.9986], ["Ge", 0.5345, 0.2153, 0.9923], ["Ge", 0.745, 0.013, 0.003], ["Ge", 0.5342, 0.7334, 0.0036], ["Ge", 0.7391, 0.5176, 0.9926], ["O", 0.6277, 0.6236, 0.9812], ["O", 0.3343, 0.4556, 0.9551], ["O", 0.2335, 0.5883, 0.6339], ["O", 0.0576, 0.9197, 0.9141], ["O", 0.3473, 0.8134, 0.6106], ["O", 0.0517, 0.0619, 0.49], ["O", 0.2169, 0.9967, 0.8504], ["Ta", 0.6012, 0.6788, 0.5367], ["Zr", 0.3934, 0.4867, 0.7409], ["O", 0.0098, 0.2834, 0.6769], ["Zr", 0.43, 0.3978, 0.9062], ["O", 0.077, 0.5212, 0.8151], ["Ta", 0.4338, 0.4585, 0.5501], ["O", 0.2083, 0.9403, 0.7618], ["O", 0.0076, 0.0358, 0.8066], ["O", 0.6871, 0.2038, 0.4957], ["Ta", 0.8709, 0.9558, 0.8273], ["O", 0.0599, 0.493, 0.7087], ["O", 0.9568, 0.7132, 0.9511], ["O", 0.5758, 0.4896, 0.895], ["Zr", 0.3425, 0.6848, 0.8489], ["Ta", 0.5792, 0.6455, 0.7916], ["Zr", 0.1504, 0.6083, 0.5303], ["Zr", 0.6485, 0.3835, 0.7181], ["O", 0.4277, 0.5679, 0.7992], ["O", 0.6521, 0.9992, 0.7112], ["O", 0.6634, 0.7544, 0.7553], ["O", 0.6884, 0.7492, 0.6759], ["O", 0.4965, 0.8067, 0.9565], ["O", 0.591, 0.2389, 0.8589], ["O", 0.2458, 0.8322, 0.6909], ["O", 0.1233, 0.2287, 0.821], ["O", 0.1504, 0.6118, 0.9794], ["O", 0.2233, 0.7451, 0.4924], ["Ta", 0.48, 0.2222, 0.8134], ["O", 0.1171, 0.047, 0.6567], ["Ta", 0.3198, 0.7109, 0.6547], ["O", 0.2816, 0.957, 0.9496], ["Ta", 0.8189, 0.7432, 0.7218], ["O", 0.2034, 0.7372, 0.8865], ["O", 0.6031, 0.0075, 0.8927], ["O", 0.3291, 0.5708, 0.5311], ["O", 0.9146, 0.8143, 0.8501], ["O", 0.7978, 0.2436, 0.9112], ["O", 0.9888, 0.1139, 0.578], ["Zr", 0.2491, 0.0287, 0.7007], ["Zr", 0.9129, 0.4665, 0.6777], ["O", 0.4888, 0.2656, 0.9426], ["Ta", 0.7272, 0.2276, 0.6307], ["O", 0.8731, 0.1414, 0.7479], ["O", 0.1554, 0.7462, 0.5668], ["O", 0.7805, 0.5008, 0.9374], ["O", 0.8417, 0.3345, 0.6239], ["Zr", 0.1884, 0.4081, 0.8413], ["O", 0.4759, 0.6474, 0.6519], ["Ta", 0.6365, 0.6356, 0.6402], ["O", 0.0244, 0.5711, 0.4887], ["O", 0.7512, 0.9283, 0.7894], ["O", 0.3698, 0.307, 0.8519], ["O", 0.7221, 0.7472, 0.9036], ["O", 0.4644, 0.7915, 0.7864], ["O", 0.7922, 0.1334, 0.828], ["O", 0.5076, 0.3227, 0.5274], ["O", 0.3388, 0.1431, 0.7935], ["Zr", 0.5748, 0.9347, 0.7632], ["O", 0.2468, 0.3615, 0.6705], ["Zr", 0.9129, 0.3873, 0.9054], ["O", 0.6917, 0.7057, 0.5875], ["O", 0.1444, 0.2538, 0.6035], ["O", 0.3532, 0.3959, 0.5967], ["Zr", 0.894, 0.843, 0.9171], ["O", 0.5349, 0.323, 0.7712], ["Ta", 0.5607, 0.1692, 0.5434], ["O", 0.4146, 0.9375, 0.73], ["Zr", 0.5526, 0.844, 0.9], ["Zr", 0.1321, 0.341, 0.725], ["Ta", 0.3151, 0.8051, 0.7519], ["O", 0.1517, 0.4537, 0.5596], ["O", 0.9631, 0.3351, 0.964], ["O", 0.3902, 0.849, 0.8758], ["O", 0.7108, 0.7295, 0.4961], ["O", 0.5857, 0.3087, 0.629], ["O", 0.7003, 0.4987, 0.6635], ["Zr", 0.2963, 0.8377, 0.5485], ["Zr", 0.9426, 0.2188, 0.8024], ["O", 0.8136, 0.927, 0.9647], ["O", 0.544, 0.5492, 0.4978], ["O", 0.2623, 0.3979, 0.7673], ["O", 0.8661, 0.5475, 0.8691], ["O", 0.6442, 0.1097, 0.9757], ["O", 0.7038, 0.5643, 0.8196], ["Ta", 0.7073, 0.5891, 0.884], ["O", 0.3685, 0.4066, 0.4665], ["O", 0.8817, 0.3498, 0.8381], ["O", 0.4503, 0.1671, 0.5866], ["O", 0.5497, 0.547, 0.5784], ["O", 0.8682, 0.3781, 0.4715], ["O", 0.8782, 0.8991, 0.7124], ["O", 0.4807, 0.7807, 0.5366], ["O", 0.7067, 0.2208, 0.6933], ["O", 0.47, 0.3877, 0.694], ["Ta", 0.1632, 0.429, 0.6179], ["O", 0.887, 0.6458, 0.6821], ["O", 0.507, 0.0458, 0.507], ["O", 0.6929, 0.141, 0.5797], ["O", 0.8043, 0.4399, 0.7364], ["O", 0.8862, 0.6668, 0.7677], ["O", 0.1269, 0.1356, 0.9765], ["O", 0.3627, 0.1318, 0.6738], ["Ta", 0.1883, 0.0816, 0.7998], ["O", 0.2453, 0.7314, 0.7984], ["Zr", 0.9121, 0.5051, 0.7998], ["Ta", 0.0234, 0.1625, 0.6338], ["Ta", 0.8058, 0.0525, 0.7073], ["O", 0.341, 0.653, 0.7195], ["O", 0.8857, 0.8798, 0.4681], ["O", 0.0146, 0.4854, 0.6249], ["Ta", 0.711, 0.1368, 0.8809], ["O", 0.0826, 0.3822, 0.8887], ["O", 0.3693, 0.8946, 0.4666], ["O", 0.5508, 0.0737, 0.7993], ["O", 0.5521, 0.6953, 0.8552], ["O", 0.855, 0.0969, 0.6508], ["O", 0.8287, 0.9978, 0.8845], ["O", 0.576, 0.5425, 0.7426], ["O", 0.9916, 0.3516, 0.7666], ["Ta", 0.2129, 0.8958, 0.8987], ["Zr", 0.1328, 0.1294, 0.5399], ["O", 0.1615, 0.1506, 0.7378], ["Zr", 0.4102, 0.2765, 0.6441], ["O", 0.2411, 0.9991, 0.5491], ["O", 0.3102, 0.5188, 0.8704], ["O", 0.2218, 0.246, 0.5035]]}, "structure_after_r2scan": {"lattice_angstrom": [[11.361, 0.0, 0.0], [0.0, 11.361, 0.0], [0.0, 0.0, 31.505]], "sites_fractional": [["Ge", 0.9708, 0.9843, 0.4472], ["Ge", 0.261, 0.2872, 0.455], ["Ge", 0.9589, 0.4784, 0.4504], ["Ge", 0.2559, 0.7823, 0.4434], ["Ge", 0.4636, 0.9909, 0.4537], ["Ge", 0.7501, 0.2702, 0.453], ["Ge", 0.4704, 0.4941, 0.4486], ["Ge", 0.7663, 0.7791, 0.4476], ["Ge", 0.1139, 0.3786, 0.4083], ["Ge", 0.3674, 0.1392, 0.409], ["Ge", 0.1133, 0.8848, 0.4015], ["Ge", 0.3684, 0.6348, 0.4039], ["Ge", 0.6152, 0.3781, 0.407], ["Ge", 0.8618, 0.131, 0.4073], ["Ge", 0.6159, 0.8868, 0.4085], ["Ge", 0.8659, 0.6268, 0.4055], ["Ge", 0.998, 0.2473, 0.3618], ["Ge", 0.2497, 0.0068, 0.3608], ["Ge", 0.9976, 0.7458, 0.3598], ["Ge", 0.2448, 0.4993, 0.3615], ["Ge", 0.4988, 0.249, 0.3609], ["Ge", 0.7455, 0.0026, 0.361], ["Ge", 0.5026, 0.7535, 0.3609], ["Ge", 0.7438, 0.5002, 0.3607], ["Ge", 0.125, 0.125, 0.3155], ["Ge", 0.375, 0.375, 0.3155], ["Ge", 0.125, 0.625, 0.3155], ["Ge", 0.375, 0.875, 0.3155], ["Ge", 0.625, 0.125, 0.3155], ["Ge", 0.875, 0.375, 0.3155], ["Ge", 0.625, 0.625, 0.3155], ["Ge", 0.875, 0.875, 0.3155], ["Ge", 0.0, 0.0, 0.2705], ["Ge", 0.25, 0.25, 0.2705], ["Ge", 0.0, 0.5, 0.2705], ["Ge", 0.25, 0.75, 0.2705], ["Ge", 0.5, 0.0, 0.2705], ["Ge", 0.75, 0.25, 0.2705], ["Ge", 0.5, 0.5, 0.2705], ["Ge", 0.75, 0.75, 0.2705], ["Ge", 0.125, 0.375, 0.2254], ["Ge", 0.375, 0.125, 0.2254], ["Ge", 0.125, 0.875, 0.2254], ["Ge", 0.375, 0.625, 0.2254], ["Ge", 0.625, 0.375, 0.2254], ["Ge", 0.875, 0.125, 0.2254], ["Ge", 0.625, 0.875, 0.2254], ["Ge", 0.875, 0.625, 0.2254], ["Ge", 0.0, 0.25, 0.1803], ["Ge", 0.25, 0.0, 0.1803], ["Ge", 0.0, 0.75, 0.1803], ["Ge", 0.25, 0.5, 0.1803], ["Ge", 0.5, 0.25, 0.1803], ["Ge", 0.75, 0.0, 0.1803], ["Ge", 0.5, 0.75, 0.1803], ["Ge", 0.75, 0.5, 0.1803], ["Ge", 0.125, 0.125, 0.1352], ["Ge", 0.375, 0.375, 0.1352], ["Ge", 0.125, 0.625, 0.1352], ["Ge", 0.375, 0.875, 0.1352], ["Ge", 0.625, 0.125, 0.1352], ["Ge", 0.875, 0.375, 0.1352], ["Ge", 0.625, 0.625, 0.1352], ["Ge", 0.875, 0.875, 0.1352], ["Ge", 0.0027, 0.9939, 0.0895], ["Ge", 0.2606, 0.2436, 0.09], ["Ge", 0.0073, 0.4892, 0.0909], ["Ge", 0.2527, 0.751, 0.0887], ["Ge", 0.5006, 0.9954, 0.0901], ["Ge", 0.7541, 0.2499, 0.0894], ["Ge", 0.5056, 0.4946, 0.0884], ["Ge", 0.7588, 0.7427, 0.0908], ["Ge", 0.1416, 0.3711, 0.0461], ["Ge", 0.3799, 0.1173, 0.0418], ["Ge", 0.1222, 0.8683, 0.0412], ["Ge", 0.3835, 0.6263, 0.0451], ["Ge", 0.6304, 0.3669, 0.0405], ["Ge", 0.8841, 0.1261, 0.0461], ["Ge", 0.6345, 0.8724, 0.0489], ["Ge", 0.8801, 0.608, 0.0461], ["Ge", 0.0276, 0.2361, 0.0034], ["Ge", 0.2247, 0.0201, 0.9984], ["Ge", 0.03, 0.6981, 0.0024], ["Ge", 0.255, 0.5085, 0.0008], ["Ge", 0.5328, 0.2125, 0.997], ["Ge", 0.7453, 0.0096, 0.0058], ["Ge", 0.5339, 0.7318, 0.0039], ["Ge", 0.7388, 0.5131, 0.9957], ["O", 0.629, 0.6196, 0.9851], ["O", 0.3329, 0.4532, 0.9572], ["O", 0.2331, 0.5657, 0.6373], ["O", 0.0663, 0.8954, 0.9214], ["O", 0.3338, 0.7946, 0.6126], ["O", 0.0453, 0.0471, 0.4896], ["O", 0.2008, 0.9769, 0.8533], ["Ta", 0.5864, 0.6757, 0.5348], ["Zr", 0.3972, 0.458, 0.7465], ["O", 0.0085, 0.2591, 0.6741], ["Zr", 0.4272, 0.3878, 0.9091], ["O", 0.0805, 0.5146, 0.8202], ["Ta", 0.3979, 0.4616, 0.5483], ["O", 0.2034, 0.9216, 0.7647], ["O", 0.9962, 0.0234, 0.8079], ["O", 0.6757, 0.2132, 0.4968], ["Ta", 0.8602, 0.9399, 0.8311], ["O", 0.0662, 0.4704, 0.6997], ["O", 0.9463, 0.7033, 0.956], ["O", 0.5735, 0.4823, 0.8992], ["Zr", 0.3539, 0.6702, 0.8515], ["Ta", 0.5886, 0.6228, 0.7898], ["Zr", 0.144, 0.5998, 0.5319], ["Zr", 0.6461, 0.3671, 0.7006], ["O", 0.4374, 0.5488, 0.8016], ["O", 0.6592, 0.9757, 0.7196], ["O", 0.6673, 0.7359, 0.7533], ["O", 0.6933, 0.7317, 0.6719], ["O", 0.5026, 0.7975, 0.9546], ["O", 0.5832, 0.2361, 0.8611], ["O", 0.2437, 0.8143, 0.695], ["O", 0.1129, 0.2136, 0.8217], ["O", 0.1468, 0.6098, 0.9831], ["O", 0.191, 0.741, 0.4917], ["Ta", 0.4647, 0.2057, 0.8173], ["O", 0.1273, 0.0258, 0.6573], ["Ta", 0.313, 0.6949, 0.6575], ["O", 0.2865, 0.9541, 0.9519], ["Ta", 0.8178, 0.72, 0.7172], ["O", 0.2246, 0.7208, 0.8944], ["O", 0.6063, 0.006, 0.8971], ["O", 0.3284, 0.6127, 0.5338], ["O", 0.9208, 0.8058, 0.8542], ["O", 0.794, 0.2329, 0.912], ["O", 0.9911, 0.0922, 0.578], ["Zr", 0.2519, 0.0104, 0.7046], ["Zr", 0.9212, 0.4525, 0.6669], ["O", 0.4858, 0.2608, 0.9472], ["Ta", 0.7402, 0.1967, 0.628], ["O", 0.8766, 0.1183, 0.7482], ["O", 0.1438, 0.73, 0.5699], ["O", 0.7779, 0.4918, 0.9407], ["O", 0.838, 0.3181, 0.6208], ["Zr", 0.1868, 0.3895, 0.8441], ["O", 0.4719, 0.6486, 0.6581], ["Ta", 0.6223, 0.6301, 0.634], ["O", 0.0117, 0.5435, 0.4966], ["O", 0.713, 0.8926, 0.8111], ["O", 0.3566, 0.2879, 0.858], ["O", 0.7259, 0.7376, 0.9059], ["O", 0.4681, 0.7658, 0.7877], ["O", 0.786, 0.1215, 0.8268], ["O", 0.4849, 0.3233, 0.5305], ["O", 0.3261, 0.12, 0.8007], ["Zr", 0.5709, 0.9174, 0.769], ["O", 0.2431, 0.3283, 0.669], ["Zr", 0.91, 0.3757, 0.9081], ["O", 0.6874, 0.6947, 0.5827], ["O", 0.154, 0.2316, 0.6003], ["O", 0.37, 0.3894, 0.6032], ["Zr", 0.8964, 0.8356, 0.921], ["O", 0.4954, 0.3092, 0.7743], ["Ta", 0.5515, 0.1723, 0.5399], ["O", 0.4098, 0.9202, 0.7359], ["Zr", 0.5603, 0.838, 0.8985], ["Zr", 0.1243, 0.3231, 0.7243], ["Ta", 0.3149, 0.7827, 0.755], ["O", 0.2157, 0.4403, 0.5557], ["O", 0.9586, 0.3282, 0.9667], ["O", 0.3976, 0.8437, 0.8747], ["O", 0.6965, 0.7198, 0.4933], ["O", 0.5974, 0.2824, 0.6398], ["O", 0.6839, 0.4909, 0.6525], ["Zr", 0.2926, 0.8144, 0.5486], ["Zr", 0.9369, 0.2094, 0.8021], ["O", 0.816, 0.9247, 0.9674], ["O", 0.5255, 0.5414, 0.4993], ["O", 0.2491, 0.3842, 0.7675], ["O", 0.8687, 0.5369, 0.8734], ["O", 0.6414, 0.107, 0.9814], ["O", 0.7107, 0.5517, 0.8226], ["Ta", 0.7047, 0.5798, 0.8865], ["O", 0.3471, 0.4165, 0.4738], ["O", 0.8797, 0.3389, 0.8396], ["O", 0.4539, 0.1603, 0.5887], ["O", 0.5182, 0.5555, 0.5786], ["O", 0.8594, 0.3713, 0.4711], ["O", 0.8755, 0.8766, 0.7153], ["O", 0.4815, 0.7937, 0.539], ["O", 0.7137, 0.1848, 0.6916], ["O", 0.4615, 0.3763, 0.6939], ["Ta", 0.185, 0.4053, 0.6169], ["O", 0.8929, 0.6278, 0.6767], ["O", 0.4933, 0.0505, 0.5051], ["O", 0.6849, 0.1351, 0.5765], ["O", 0.8083, 0.4052, 0.714], ["O", 0.8806, 0.6345, 0.7635], ["O", 0.1262, 0.131, 0.9792], ["O", 0.3688, 0.1118, 0.6783], ["Ta", 0.1737, 0.0585, 0.802], ["O", 0.2486, 0.7191, 0.804], ["Zr", 0.9179, 0.5001, 0.8067], ["Ta", 0.0364, 0.1397, 0.6325], ["Ta", 0.8063, 0.0373, 0.7067], ["O", 0.3378, 0.6321, 0.7245], ["O", 0.8745, 0.875, 0.4688], ["O", 0.0326, 0.4562, 0.6117], ["Ta", 0.7053, 0.1329, 0.8796], ["O", 0.0807, 0.3658, 0.891], ["O", 0.3577, 0.8819, 0.4695], ["O", 0.5455, 0.0649, 0.8018], ["O", 0.5584, 0.6804, 0.8568], ["O", 0.8619, 0.0736, 0.6485], ["O", 0.8337, 0.9924, 0.8867], ["O", 0.5906, 0.5111, 0.7442], ["O", 0.9839, 0.3478, 0.7668], ["Ta", 0.2203, 0.8814, 0.9026], ["Zr", 0.1328, 0.1078, 0.5381], ["O", 0.1585, 0.1329, 0.7396], ["Zr", 0.4151, 0.2516, 0.6444], ["O", 0.239, 0.9781, 0.5498], ["O", 0.3104, 0.5039, 0.871], ["O", 0.2205, 0.2287, 0.5037]]}, "definitions": "The barrier for holes is the channel's valence edge less the insulator's, and that for electrons is the insulator's conduction edge less the channel's. By our own rule, the glass's valence edge passes over one filled level for every 20 anions, which in oxides usually puts it 0.2 to 0.7 eV under the highest, and with nitrogen can put it further. Its conduction edge passes over up to as many empty levels that are spread over fewer than ten atoms.", "run_times": ["r²SCAN and HSE06 on the channel's crystal in our DFT code (8 atoms): 44 s on 16 vCPUs (Intel Xeon).", "melt, quench and vibrations of the glass with PET-MAD, 6 runs (104 atoms): 978 to 2,252 s each on 4 vCPUs (AMD EPYC, Intel Xeon).", "r²SCAN relaxation of the glass in our DFT code, 6 runs (104 atoms): 138 to 628 s each on 16 vCPUs (AMD EPYC, Intel Xeon).", "levels of the glass in our DFT code, once with HSE06 and twice with dielectric-dependent PBE0, 6 runs (104 atoms): 210 to 450 s each on 16 vCPUs (AMD EPYC).", "melt and quench of the insulator on the channel with PET-MAD, 10 runs (221 atoms): 665 to 1,558 s each on 16 vCPUs (AMD EPYC, Intel Xeon).", "r²SCAN relaxation of the stack in our DFT code, 10 runs (221 atoms): 251 to 601 s each on 16 vCPUs (AMD EPYC, Intel Xeon)."]}